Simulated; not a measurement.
{"fragment": "N2H4", "formula": "H4N2", "covered_by": "dmpd*, 2 in the cell, or 1.3 a nm²", "abbreviations": {"dmpd": "2,4-dimethylpentadienyl, C7H11"}, "face": "Ru(0001)", "about": "Part of a network of reactions for the thermal atomic layer deposition of Ru on itself. The slab was cut from the crystal at rev-vdW-DF2's lattice (a = 2.711, c = 4.276 Å), and is 6.4 Å thick, with its lowest 50% of atoms held. In rev-vdW-DF2's tests of this slab with Cl, CO and an adatom, a finer k-mesh than the energies' moved an energy of adsorption by up to 0.01 eV (0.5%), a wider cell (where the site was the same) by 0.01 eV (0.6%), and more held layers by 0.07 eV (3.3%), where the percentages are of those energies' mean size.", "method": "Plane-wave PAW DFT in our DFT code. rev-vdW-DF2 made the structures and vibrations, from starts that learned potentials proposed, and r²SCAN+rVV10, optB88-vdW and RPBE are single points on those structures. optB88-vdW is close kin to rev-vdW-DF2, so their agreement shows little. RPBE has no dispersion, so it binds large fragments too weakly, to the slab and to each other. A star marks what is adsorbed. Energies are electronic, with no zero-point energy unless they say so. PET-MAD ran with D3 dispersion. The slab is Ru100, with its lowest 50 atoms held, in a cell of 1.59 nm² by 25 Å, with a dipole correction. Its k-mesh is 2×2 shifted for structures and 3×3 shifted for energies, which are extrapolated from a Gaussian smearing of 0.2 eV. Each energy had a search for lower electronic states. rev-vdW-DF2's also tested for a magnet, and the other methods have spin only where it found one. In a bond or a structure the slab's atoms are marked (s) and the layer's (l), and z is from the slab's highest atom under the layer alone. Atoms count as bonded within 1.22 times the sum of their covalent radii plus 0.1 Å, and hollows of different stacking aren't told apart. Wavenumbers are with the slab held still, so by the reduced mass the stretch of a bond to one of its atoms is too low, by up to about half where that atom is much the lighter. The layer is held still too, so the stretch of a heavy atom's bond to one of its light atoms can be several times too low. The layer's copies are spectators, and whatever the equation names is added to them. Every structure has that same count, which stay whole on the slab but are arranged anew, and its energy is taken against the layer alone, as its own search arranged it, which needn't be the lowest way. What is added can squeeze the spectators into the rest of a small cell, which can cost more than on a wide face at this coverage. Only a metal atom that is added, bare or in a complex, may bond to spectators, and not if one of its ligands is their like. Any other bond to one counts as another species, and so as another step. Whether such a layer would form, or last at a process's temperature, isn't tested here.", "the_layer_alone_in_rev-vdW-DF2": {"copies_by_their_bonds": {"C to 1 Ru (×3); C to 3 Ru (×2); H to 1 Ru": 2}}, "known_errors": ["Against 9 binding energies of H, O and small molecules on Ru, Rh and Ir, derived from measurements, the mean absolute error was 0.33 eV (29% of the mean size) in rev-vdW-DF2, 0.49 (43%) in r²SCAN+rVV10, 0.33 (29%) in optB88-vdW and 0.29 (25%) in RPBE. In rev-vdW-DF2, all of them were too strong. RPBE's error is mostly that of NH₃ and two alkanes, which it binds too weakly or not at all. In rev-vdW-DF2, 7 differences between them of over 0.2 eV (0.61 on average) were 25% off, and 100% had the right sign. So rev-vdW-DF2 missed our pass mark (0.2 eV and 25%, with differences under 50% off and 85% right in sign). Trends between faces are barely tested. No measured case had a halogen, a precursor or a large ligand, or was on Mo or a compound.", "That check is of clean faces. Among spectators only two values were checked, water's binding among O on Ru and CO's barrier to burning among O on Rh (with 0.44 of a layer, against the measured 0.5), and the mean absolute error was 0.18 eV (20% of the mean size) in rev-vdW-DF2, 0.33 (37%) in r²SCAN+rVV10, 0.18 (21%) in optB88-vdW and 0.27 (30%) in RPBE. These are too few for a pass.", "A lower arrangement may exist. A fragment that is no step's reactant has seldom had such a start.", "Of 161 random states and tops on covered faces, a search twice as long from another seed found one lower by over 0.1 eV for 29 (18%), by 1.12 eV at most, and only a higher one for 25. It found one for 1 of the 2 that had none.", "In 14 random cases with no spin in the narrower cells, VASP's r²SCAN+rVV10 gave the saddles' heights over their two ends within 0.008 eV of this program's on average (1.0% of their mean size), and 0.04 eV at worst."], "search": "The learned potential PET-MAD relaxed 73 starts, and then 32 changes to the lowest. Another learned potential relaxed the lowest again. DFT relaxed 4 of the proposed structures.", "reaction": "N2H4(g) → N2H4*", "its_energy_eV": {"covered": {"rev-vdW-DF2": -1.41, "r²SCAN+rVV10": -1.56, "optB88-vdW": -1.36, "RPBE": -0.44, "range": "1.12 eV, 94% of their mean size (0.20 eV without RPBE)", "signs": "agree"}, "clean": {"rev-vdW-DF2": -1.74, "r²SCAN+rVV10": -1.91, "optB88-vdW": -1.68, "RPBE": -0.78}}, "rise_from_the_clean_face_eV": {"rev-vdW-DF2": 0.33, "r²SCAN+rVV10": 0.35, "optB88-vdW": 0.31, "RPBE": 0.35, "range": "0.04 eV, 12% of their mean size (0.04 eV without RPBE)", "signs": "agree"}, "in_rev-vdW-DF2": {"bonded": "N to 1 Ru (×2)", "bonded_on_the_clean_face": "N to 1 Ru (×2)", "bonds_to_the_slab_Å": {"N1–Ru(s)": [2.2], "N4–Ru(s)": [2.2]}, "own_bonds_Å": {"N1–H2": 1.03, "N1–H3": 1.03, "N1–N4": 1.47, "N4–H5": 1.03, "N4–H6": 1.03}, "bader_charge_e": 0.12, "bader_charges_e": {"N1": -0.69, "H2": 0.38, "H3": 0.37, "N4": -0.69, "H5": 0.38, "H6": 0.37}, "work_function_eV": {"the_layer_alone": 3.85, "with_it": 3.3}, "wavenumbers_cm-1": "123 142 174 310 399 480 506 846 1019 1033 1123 1316 1517 1525 3223 3233 3330 3337", "to_the_nearest_spectators_Å": ["H3–H(l) 2.80", "H6–H(l) 3.23"], "structure_Å": "N1 0.00 0.00 2.01; H2 -0.80 -0.61 2.23; H3 0.74 -0.13 2.71; N4 -0.48 1.39 2.01; H5 0.31 2.00 2.24; H6 -1.24 1.52 2.70; Ru(s) 0.43 -0.47 -0.10; Ru(s) -0.91 1.85 -0.10; H(l) 3.37 -1.09 2.71; H(l) -4.32 2.25 2.09"}, "notes": ["Some of the clean face's values are from a cell of another width."], "run_times": ["a search for a fragment's layers with the learned potential PET-MAD (244 atoms): 5,777 s on 16 vCPUs (AMD EPYC).", "anneals by molecular dynamics, and relaxations with a learned potential, and not DFT (136 atoms): 109 s on one shared H100.", "relaxations with a learned potential, and not DFT, 2 runs (136 to 142 atoms): 1 to 2 s each on one shared H100.", "rev-vdW-DF2 relaxation of a slab in our DFT code, 8 runs (136 to 142 atoms): 257 to 797 s each on 16 vCPUs (AMD EPYC, Intel Xeon).", "rev-vdW-DF2 single point on a slab in our DFT code, with a search for lower electronic states, 4 runs (136 to 142 atoms): 92 to 1,911 s each on 16 vCPUs (AMD EPYC, Intel Xeon).", "a search for a fragment's poses with the learned potential PET-MAD (106 atoms): 143 s on 16 vCPUs (AMD EPYC).", "a search for a fragment's poses among spectators with the learned potential PET-MAD (142 atoms): 550 s on 16 vCPUs (AMD EPYC).", "r²SCAN+rVV10 single point on a slab in our DFT code, with a search for lower electronic states, 2 runs (136 to 142 atoms): 447 to 489 s each on 16 vCPUs (AMD EPYC).", "optB88-vdW single point on a slab in our DFT code, with a search for lower electronic states, 2 runs (136 to 142 atoms): 135 to 145 s each on 16 vCPUs (AMD EPYC).", "RPBE single point on a slab in our DFT code, with a search for lower electronic states, 2 runs (136 to 142 atoms): 117 to 352 s each on 16 vCPUs (AMD EPYC, Intel Xeon).", "rev-vdW-DF2 force constants of an adsorbate by finite differences in our DFT code (142 atoms): 2,215 s on 16 vCPUs (Intel Xeon)."]}